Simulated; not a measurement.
{"formula": "Ru2Ge3", "space_group": "Pbcn", "property": "surface energy and band edges", "of": {"face": "(0 1 0)", "termination": "2 Ge, with 2 Ru at 0.89 Å beneath it as cut"}, "method": {"name": "r²SCAN on a slab, with HSE06 for the band edges that are marked so", "program": "dft", "known_error": "In our tests on ten faces, ionisation energies were on average 0.4 eV off in HSE06 and 0.8 in r²SCAN, and up to 1.1 and 1.7 too low (MgO), and seven faces' affinities 0.3 and 0.4 eV off on average, and up to 0.9 and 1.2; the surface energy is untested."}, "notes": ["The band edges given are the crystal's own.", "Broken Ge–Ge bonds may be left dangling, and a face that rebonds can have a far lower energy and other band edges.", "The surface stress is rough: in our test on one face of a metal, it went from 0.8 to 1.9 N/m with the mesh and the thickness.", "The cut isn't flat, but goes round some atoms.", "The cut breaks 30.5 Ru–Ge (2.46 to 2.81 Å) and 6.1 Ge–Ge (2.79 Å) bonds per nm², besides 6.1 Ru–Ru (3.09 Å) contacts, for the two new faces together.", "The slab is bare and stoichiometric. A learned potential (PET-OMat) chose its cut and starting positions, from which r²SCAN relaxed it, with its middle held. A reconstruction may have been missed.", "The remaining notes are on the crystal's structure and ground state.", "In an intermetallic compound, boride, carbide or silicide of a transition metal, the gap in r²SCAN can be too wide as well as too narrow."], "caution": "Some of these results are doubtful; see the notes after them.", "structure": {"cell": {"a": 11.462, "b": 9.248, "c": 5.726}, "sites": [["Ru", "4c", 0, 0.0434, 0.25], ["Ru", "4c", 0, 0.5741, 0.25], ["Ru", "8d", 0.2462, 0.1877, 0.2414], ["Ge", "8d", 0.074, 0.2158, 0.9591], ["Ge", "8d", 0.1344, 0.3989, 0.4025], ["Ge", "8d", 0.1749, 0.0666, 0.5878]], "relaxed_in": "r²SCAN", "starting_structure": "a calculated one from the Materials Project", "slab": {"atoms": 120, "thickness_A": 27.7, "surface_cell": {"a": 5.73, "b": 11.46, "gamma": 90.0}}}, "values": {"surface_energy_J_per_m2": 2.19, "ionisation_energy_eV": 4.17, "electron_affinity_eV": 3.64, "ionisation_energy_hse06_eV": 4.08, "electron_affinity_hse06_eV": 3.21, "work_function_eV": 4.46, "gap_at_face_eV": 0.0, "tensile_surface_stress_averaged_over_directions_N_per_m": -1.4, "outer_atoms_move_out_from_slab_middle_A": {"Ge": -0.58}}, "ground_state": {"method": "r²SCAN", "program": "dft", "energy_above_hull_meV_per_atom": 0, "magnetic_order": "none"}, "notes_on_the_results": {"notes": ["The face has states of its own at the Fermi level. Moments or a larger reconstruction could open a gap and lower the energy.", "In the slab's middle the Fermi level lies 0.3 eV under the crystal's gap. In a thick crystal, charge would pass between the face and the inside and bend the bands, so the ionisation energy and the affinity may be too low by about as much.", "The band edges in HSE06 rest on its gap for the crystal, of 0.87 eV. In our tests on eight semiconductors of Ru or Ir, HSE06's gaps were 0.3 eV wider than measured on average, and r²SCAN's were the nearer in six.", "HSE06 was run on a mesh that is coarse for a slab with no gap, so its band edges are less sure.", "Another cut of this face gives 2.17 J/m²."]}, "run_times": {"this_property": ["The learned potential PET-OMat, first guess at the structure, which DFT may not use (40 atoms): 18 s on 4 vCPUs (AMD EPYC).", "The learned potential PET-OMat, screening and relaxations of candidate slabs, 3 runs (at most 128 atoms): from 65 s (1 face) to 9.7 min (13 faces) on 16 vCPUs (AMD EPYC), summing to 13 min.", "r²SCAN single point, 28 runs: from 20 s (40 atoms, 60 k-points) to 18 min (160 atoms, 30 k-points, cell with vacuum) on 16 vCPUs, summing to 99 min.", "r²SCAN relaxation in a fixed cell, 15 runs (cell with vacuum): from 45 s (40 atoms, 12 k-points, 7 steps) to 9.6 min (160 atoms, 14 k-points, 5 steps) on 16 vCPUs (AMD EPYC), summing to 51 min.", "HSE06 single point with band energies (40 atoms, 16 k-points, bands at 2 k-points): 64 s on 32 vCPUs (AMD EPYC).", "r²SCAN single point with band energies, 3 runs: from 16 s (40 atoms, 45 k-points, bands at 1 k-point) to 9.6 min (120 atoms, 50 k-points, bands at 22 k-points, cell with vacuum) on 16 vCPUs (AMD EPYC), summing to 10 min.", "HSE06 single point, 2 runs (80 atoms, 8 k-points, cell with vacuum): 10 to 16 min each on 32 vCPUs (Intel Xeon).", "HSE06 single point, 3 runs (cell with vacuum): from 3.8 min (40 atoms, 12 k-points) to 14 min (80 atoms, 8 k-points) on 16 vCPUs (AMD EPYC), summing to 29 min.", "Together these used 68 vCPU-hours.", "These runs were for 5 cuts of its faces together."]}}